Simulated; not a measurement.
{"formula": "Rb2CdZn3F12", "space_group": "R-3m", "property": "relaxed structure and formation energy", "method": {"name": "r²SCAN", "program": "dft", "known_error": "On oxides and halides in our tests, it missed measured formation enthalpies by 0.07 eV per atom and volumes by 1% on average. Its competing phases and elements may have used any of our builds. Put on one zero, their energies agreed within 0.13 meV per atom in nine of ten, but about one magnetic run in fifty ended in another state."}, "notes": ["A learned potential took the relaxation's first steps, and DFT finished it. No distortion of lower symmetry was looked for, except any that an order of spins or orbitals brings, so the crystal may be unstable against one.", "The hull is built from a list of measured and predicted phases of these elements, in the same method. Most of those were relaxed by a learned potential and then loosely by DFT, which in a few left the potential's cell as it was.", "The states at the Fermi level are averaged over about 0.1 eV.", "A label such as F1 counts that element's sites, in the structure's order.", "The formation energy is relative to bcc Rb, hcp Cd, hcp Zn and F₂ molecules.", "Our list of phases has no other structure of this formula, so none was compared.", "Without a U, r²SCAN can turn an insulating oxide or halide with moments into a metal.", "r²SCAN can give a metal moments that are too large, or that the real one lacks, and can choose the wrong order."], "structure": {"cell": {"a": 7.389, "c": 17.641}, "sites": [["Rb", "6c", 0, 0, 0.3838], ["Cd", "3a", 0, 0, 0], ["Zn", "9d", 0.5, 0, 0.5], ["F", "18h", 0.1299, 0.8701, 0.174], ["F", "18h", 0.1535, 0.8465, 0.9422]], "relaxed_in": "r²SCAN", "before_relaxation": {"source": "a calculated one from the Alexandria database", "space_group": "R-3m", "cell": {"a": 7.505, "c": 18.197}, "sites": [["Rb", "6c", 0, 0, 0.3807], ["Cd", "3a", 0, 0, 0], ["Zn", "9d", 0.5, 0, 0.5], ["F", "18h", 0.1308, 0.8692, 0.1766], ["F", "18h", 0.1514, 0.8486, 0.9418]]}}, "values": {"formation_energy_eV_per_atom": -2.413, "energy_above_hull_meV_per_atom": 19, "cohesive_energy_eV_per_atom": 3.39, "band_gap_eV": 0.0, "states_at_fermi_level_per_eV_per_atom": 0.25, "unenhanced_sommerfeld_coefficient_mJ_per_K2_per_mol_of_atoms": 0.59, "density_g_per_cm3": 4.23, "volume_Å3_per_atom": 15.45, "magnetic_order": "ferromagnetic", "kind_of_order_is_decided_in_this_method": true, "net_moment_μB_per_formula_unit": 2.0, "dimensions_of_bonding": 3, "is_polar": false, "nearest_neighbours_Å": {"Zn–F": 1.93, "Cd–F": 2.21, "Rb–F": 2.99}, "neighbours": {"Rb": "9 F (3 at 2.99, 3 at 3.23 and 3 at 3.40 Å) [6 more F at 3.70 Å]", "Cd": "6 F at 2.21 Å [CdF₆ octahedron, angles 80 to 100°]", "Zn": "6 F (2 at 1.93 and 4 at 1.95 Å) [ZnF₆ octahedron, angles 84 to 96°]", "F1": "2 Zn at 1.95 Å (143° apart) and 2 Rb at 3.23 and 3.40 Å", "F2": "1 Zn at 1.93 Å, 1 Cd at 2.21 Å (Zn–F–Cd 122°) and 1 Rb at 2.99 Å"}, "shortest_distances_of_other_pairs_Å": {"Cd–Zn": 3.63, "Zn–Zn": 3.69}, "lowest_mixture_of_other_formulas": [{"formula": "RbZn2F6", "space_group": "Pnma", "share_of_atoms": 0.667, "formation_energy_eV_per_atom": -2.456, "structure_is_by_analogy": true}, {"formula": "CdF2", "space_group": "Fm-3m", "share_of_atoms": 0.167, "formation_energy_eV_per_atom": -2.495, "structure_is_from": "the Materials Project"}, {"formula": "Rb2ZnF5", "space_group": "P4/mmm", "share_of_atoms": 0.148, "formation_energy_eV_per_atom": -2.545, "structure_is_from": "Alexandria"}, {"formula": "F2", "space_group": "C2/c", "share_of_atoms": 0.018, "formation_energy_eV_per_atom": -0.048, "structure_is_from": "the Materials Project"}], "energy_above_that_mixture_meV_per_atom": 19}, "notes_on_the_results": {"notes": ["Through its 6 F, Cd shares corners with 6 Zn. Through its 6 F, Zn shares corners with 2 Cd and 4 Zn (Zn–F–Zn 143°). That count leaves out Rb.", "Its Fermi level lies about 0.6 eV below a gap of about 4.7 eV, with 2 holes between them for every 18 atoms."]}, "run_times": {"relaxation_and_ground_state": ["The learned potential PET-MAD, first guess at the structure, which DFT may not use (18 atoms): 14 s on 4 vCPUs (Intel Xeon).", "r²SCAN single point, 3 runs (18 atoms): from 10 s (98 k-points, light settings) to 19 s (98 k-points, spin-polarised, light settings) on 4 vCPUs (Intel Xeon), summing to 47 s.", "r²SCAN single point, 9 runs (spin-polarised): from 10 s (18 atoms, 128 k-points, light settings) to 78 s (36 atoms, 200 k-points) on 16 vCPUs (Intel Xeon), summing to 4.6 min.", "r²SCAN relaxation (18 atoms, 5×5×5 k-mesh, spin-polarised, 6 steps): 23 s on 16 vCPUs (Intel Xeon).", "r²SCAN single point with band energies, 2 runs (18 atoms, 400 k-points, spin-polarised): 19 s (bands at 4 k-points) and 42 s (bands at 101 k-points) on 16 vCPUs (Intel Xeon).", "Together these used 1.7 vCPU-hours."]}}